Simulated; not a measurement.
{"formula": "RaGa2Sb2O7", "space_group": "R32", "property": "electric field gradients and quadrupole couplings", "method": {"name": "r²SCAN", "program": "dft", "known_error": "In our tests on 74 crystals, 83 quadrupole couplings of various elements lay typically 10% from the measured ones, and within 25% four times in five, though small ones can be far off."}, "notes": ["The gradients are for atoms at rest. Vzz is the tensor's principal value of largest size. A coupling is the size of eQVzz/h, for the isotope's tabulated quadrupole moment Q (Stone, IAEA, INDC(NDS)-0833, 2021). A site's number counts its element's sites in the structure's order.", "Spin–orbit coupling is left out, which can move the gradients at and beside Sb. In our tests it moved some heavy elements' by next to nothing, and Bi's in Bi₂Se₃ by over half.", "We haven't compared a gradient at Ra with measurement, so the known error doesn't cover it.", "The remaining notes are on the crystal's structure and ground state.", "Nearly all the compounds of Ra from which the hull is built are copies of like elements' compounds, so a missing competing phase is likelier than usual.", "The gap in r²SCAN is typically 20 to 30% too narrow, by our tests."], "caution": "Some of these results are doubtful; see the notes after them.", "values": {"sites": {"Ra": {"Vzz_1e21_V_per_m2": -5.13, "asymmetry": 0.0}, "Ga": {"Vzz_1e21_V_per_m2": -1.46, "asymmetry": 0.0, "isotope": "69Ga", "quadrupole_coupling_size_MHz": 6.04, "highest_NQR_line_MHz": 3.02}, "Sb": {"Vzz_1e21_V_per_m2": -34.0, "asymmetry": 0.0, "Vzz_axis": "along c", "isotope": "121Sb", "quadrupole_coupling_size_MHz": 446, "highest_NQR_line_MHz": 134}, "O1": {"Vzz_1e21_V_per_m2": 10.4, "asymmetry": 0.0, "isotope": "17O", "quadrupole_coupling_size_MHz": 6.45, "highest_NQR_line_MHz": 1.94}, "O2": {"Vzz_1e21_V_per_m2": 7.17, "asymmetry": 0.82, "isotope": "17O", "quadrupole_coupling_size_MHz": 4.44, "highest_NQR_line_MHz": 1.21}}}, "structure": {"cell": {"a": 5.567, "c": 25.042}, "sites": [["Ra", "3a", 0, 0, 0], ["Ga", "6c", 0, 0, 0.4286], ["Sb", "6c", 0, 0, 0.2223], ["O", "3b", 0, 0, 0.5], ["O", "18f", 0.0086, 0.4154, 0.9316]], "relaxed_in": "r²SCAN", "starting_structure": "a guess, made by putting other elements into another crystal's structure, with its cell estimated from like compounds, by learned potentials and a fit to DFT's volumes"}, "ground_state": {"method": "r²SCAN", "program": "dft", "energy_above_hull_meV_per_atom": 0, "magnetic_order": "none"}, "notes_on_the_results": {"notes": ["By Löwdin's projections, Sb's p orbital along the axis of Vzz holds 0.90 electrons, and the two across it 0.53 each on average. These counts move charge from anions to cations, so they compare only between sites with like neighbours, and to about 0.03 electron. In our tests such counts followed large changes of a gradient, but not always those of about 10%.", "Where the asymmetry is near 1, Vzz's sign and axis say little."]}, "run_times": {"this_property": ["r²SCAN single point with electric field gradients (12 atoms, 196 k-points): 34 s on 4 vCPUs (Intel Xeon).", "r²SCAN single point (12 atoms, 196 k-points): 40 s on 4 vCPUs (Intel Xeon).", "Together these used 4.9 vCPU-minutes."]}}